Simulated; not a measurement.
{"formula": "Mg3Ga4", "space_group": "Immm", "property": "Bader charges", "method": {"name": "r²SCAN, with Bader's analysis of the density", "program": "our DFT code", "known_error": "In our tests on over 100 crystals, our DFT code's and VASP's mean charges of an element differed by 0.01 e in the median, and by about 0.3 e at most, in perchlorates, where our DFT code's match a calculation with all the electrons."}, "notes": ["Sites are numbered by element in the order of the structure's list, and are given only where an element's atoms differ by 0.05 e or more.", "A Bader charge is not an oxidation state: in a salt it's usually smaller, and in an alloy it also counts how the atoms share the space.", "Our own script averages the atoms' charges, and gives any maximum of the density on a bond between two like atoms of a non-metal or metalloid to those atoms.", "Electrons between the atoms, as in an electride, count as an atom's unless the density has a maximum there."], "structure": {"cell": {"a": 3.062, "b": 3.972, "c": 21.216}, "sites": [["Mg", "2a", 0, 0, 0], ["Mg", "4i", 0, 0, 0.144], ["Ga", "4i", 0, 0, 0.2817], ["Ga", "4i", 0, 0, 0.4285]], "relaxed_in": "r²SCAN", "starting_structure": "a calculated one from the Alexandria database"}, "values": {"mean_charges_e": {"Mg": 1.52, "Ga": -1.14}, "charges_of_unlike_sites_e": {"Ga1": -0.75, "Ga2": -1.53}, "mean_basin_volumes_Å3": {"Mg": 6.8, "Ga": 27.2}}, "ground_state": {"method": "r²SCAN", "program": "our DFT code", "energy_above_hull_meV_per_atom": 74, "magnetic_order": "none"}, "run_times": {"this_property": ["Our DFT code, r²SCAN single point with Bader charges (7 atoms, 784 k-points): 24 s on 4 vCPUs (AMD EPYC)."]}}